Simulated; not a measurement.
{"formula": "Rb2Sr2UO6", "space_group": "C2/m", "property": "effective masses", "method": {"name": "r²SCAN without spin–orbit coupling or phonons, as the bare bands' conductivity masses, averaged over each edge's carriers at 300 K", "program": "The DFT code and BoltzTraP2 26.3.1"}, "notes": ["A carrier's mass is the harmonic mean over directions.", "The distance to the next band is the least at one k-point, among the states within 0.1 eV of the edge.", "A density-of-states mass gives the effective density of states at 300 K, and can lie under the conductivity mass where a band isn't parabolic.", "Values are capped at 50 mₑ. A heavier mass is only rough, and the interpolation's noise can make it far too light.", "In reality an actinide's 5f bands are much changed by spin–orbit coupling and by correlation, which are left out, so the figures for any edge that is made of them are only a rough guide.", "Coordinates of k are in the reciprocal axes of the conventional cell.", "The remaining notes are on the crystal's structure and ground state.", "Where empty 5f levels set the gap, that in r²SCAN can be far narrower than a hybrid functional's, and we haven't tested it against measurement.", "With spin–orbit coupling a gap in r²SCAN is usually too narrow, so it needn't be nearer the real one than the gap without."], "caution": "Some of these results are doubtful; see the notes after them.", "values": {"electron_mass_mₑ": "over 50", "electron_masses_by_direction_mₑ": {"along b": "over 50", "along a": "over 50", "normal to the ab plane": "over 50"}, "electron_density_of_states_mass_mₑ": 41, "effective_density_of_conduction_states_at_300_K_per_cm3": 6.5e+21, "conduction_bottom_at": "zone-boundary point k = (0, 1, 0)", "distance_to_the_next_conduction_band_eV": 0.72, "hole_mass_mₑ": 6.4, "hole_masses_by_direction_mₑ": {"along b": 5.5, "at 4° from [101]": 5.8, "along [10−1]": 8.6}, "hole_density_of_states_mass_mₑ": 8.8, "effective_density_of_valence_states_at_300_K_per_cm3": 6.5e+20, "valence_top_at": "near k = (0.38, 1, −0.2)", "distance_to_the_next_valence_band_eV": 0.0}, "structure": {"cell": {"a": 6.35, "b": 10.7, "c": 6.878, "beta": 107.79}, "sites": [["Rb", "4g", 0, 0.172, 0], ["Sr", "4h", 0, 0.337, 0.5], ["U", "2c", 0, 0, 0.5], ["O", "4i", 0.2177, 0, 0.3248], ["O", "8j", 0.1952, 0.1459, 0.6696]], "relaxed_in": "r²SCAN", "starting_structure": "a calculated one from the Alexandria database"}, "ground_state": {"method": "r²SCAN", "program": "dft", "energy_above_hull_meV_per_atom": 13, "magnetic_order": "none"}, "notes_on_the_results": {"notes": ["The conduction band comes within 0.02 eV of its bottom at a point near k = (0.38, 1, −0.2) too.", "Electrons, whose edge lies at the zone-boundary point k = (0, 1, 0): 310 mₑ along b, 340 along a and 3400 normal to the ab plane, with a harmonic mean of 470. Their band comes within 0.02 eV of that edge at a point near k = (0.38, 1, −0.2), where the gap counts as direct. Their density-of-states mass, with all bands and valleys, is 40.8 mₑ. At the edge's own wavevector, the next band lies 0.72 eV higher. Among the states within 0.1 eV of the edge, that vertical distance is no smaller."], "on_the_method": {"known_error": "We have no test on bands as narrow as its electrons' and holes', whose masses depend strongly on the functional, and whose real carriers often hop as small polarons."}}, "run_times": {"this_property": ["r²SCAN single point with band energies, 3 runs (11 atoms, 45 k-points): from 12 s (bands at 1 k-point) to 25 s (bands at 77 k-points) on 4 vCPUs (Intel Xeon), summing to 50 s.", "r²SCAN single point with band energies, 3 runs (11 atoms, 45 k-points): from 30 s to 34 s (both of those: bands at 320 k-points) on 16 vCPUs (Intel Xeon), summing to 97 s.", "BoltzTraP2, band interpolation and Boltzmann transport (11 atoms, 5 bands, 345 irreducible k-points): 7 s on 4 vCPUs (Intel Xeon).", "Together these used 30 vCPU-minutes."]}}